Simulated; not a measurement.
{"formula": "Ca2MgRh4As3", "space_group": "P-4m2", "property": "relaxed structure and formation energy", "method": {"name": "r²SCAN", "program": "dft", "known_error": "On compounds other than oxides and halides in our tests, it missed measured formation enthalpies by 0.06 eV per atom and volumes by 1.6% on average. Its competing phases and elements may have used any of our builds. Put on one zero, their energies agreed within 0.13 meV per atom in nine of ten, but about one magnetic run in fifty ended in another state."}, "notes": ["A learned potential took the relaxation's first steps, and DFT finished it. No distortion of lower symmetry was looked for, except any that an order of spins or orbitals brings, so the crystal may be unstable against one.", "The hull is built from a list of measured and predicted phases of these elements, in the same method. Most of those were relaxed by a learned potential and then loosely by DFT, which in a few left the potential's cell as it was.", "In our tests the cohesive energies of 22 transition metals missed by 0.4 eV per atom on average, and a compound carries its elements' errors in proportion.", "The states at the Fermi level are averaged over about 0.1 eV.", "A label such as Rh1 counts that element's sites, in the structure's order.", "Our list of phases has no other structure of this formula, so none was compared."], "values": {"formation_energy_eV_per_atom": -0.844, "energy_above_hull_meV_per_atom": 39, "cohesive_energy_eV_per_atom": 4.47, "band_gap_eV": 0.0, "states_at_fermi_level_per_eV_per_atom": 0.59, "unenhanced_sommerfeld_coefficient_mJ_per_K2_per_mol_of_atoms": 1.4, "density_g_per_cm3": 6.9, "volume_Å3_per_atom": 17.82, "magnetic_order": "none", "dimensions_of_bonding": 3, "is_polar": false, "nearest_neighbours_Å": {"Rh–As": 2.38, "Mg–Rh": 2.56, "Ca–Rh": 3.12}, "neighbours": {"Ca": "8 Rh (4 at 3.12 and 4 at 3.32 Å), 6 As (4 at 3.14 and 2 at 3.39 Å) and 2 Mg at 3.39 Å [CaAs₆ trigonal prism; 1 more As at 4.03 Å]", "Mg": "4 Rh at 2.56 Å, 4 As at 2.89 Å and 4 Ca at 3.39 Å", "Rh1 and Rh2": "4 As at 2.48 Å, 4 Rh at 2.89 Å and 4 Ca at 3.32 Å [RhAs₄ tetrahedron]", "Rh3": "3 As (1 at 2.38 and 2 at 2.56 Å), 2 Mg at 2.56 Å and 4 Ca at 3.12 Å", "As1": "4 Rh at 2.56 Å, 4 Mg at 2.89 Å and 4 Ca at 3.39 Å", "As2": "5 Rh (1 at 2.38 and 4 at 2.48 Å) and 4 Ca at 3.14 Å"}, "lowest_mixture_of_other_formulas": [{"formula": "Ca5Rh19As12", "space_group": "P-62m", "share_of_atoms": 0.573, "formation_energy_eV_per_atom": -0.804, "structure_is_by_analogy": true}, {"formula": "Mg5Rh6As", "space_group": "Immm", "share_of_atoms": 0.195, "formation_energy_eV_per_atom": -0.583, "structure_is_from": "Alexandria"}, {"formula": "Ca3As2", "space_group": "Pnma", "share_of_atoms": 0.138, "formation_energy_eV_per_atom": -1.376, "structure_is_from": "our own calculations"}, {"formula": "Ca2MgAs2", "space_group": "Cmc2_1", "share_of_atoms": 0.093, "formation_energy_eV_per_atom": -1.267, "structure_is_from": "OQMD"}], "energy_above_that_mixture_meV_per_atom": 39}, "structure": {"cell": {"a": 4.091, "c": 10.648}, "sites": [["Ca", "2g", 0, 0.5, 0.2539], ["Mg", "1a", 0, 0, 0], ["Rh", "1c", 0.5, 0.5, 0.5], ["Rh", "1d", 0, 0, 0.5], ["Rh", "2g", 0, 0.5, 0.8554], ["As", "1b", 0.5, 0.5, 0], ["As", "2g", 0, 0.5, 0.6321]], "relaxed_in": "r²SCAN", "before_relaxation": {"source": "a calculated one from the Alexandria database", "space_group": "P-4m2", "cell": {"a": 4.118, "c": 10.784}, "sites": [["Ca", "2g", 0, 0.5, 0.2549], ["Mg", "1a", 0, 0, 0], ["Rh", "1c", 0.5, 0.5, 0.5], ["Rh", "1d", 0, 0, 0.5], ["Rh", "2g", 0, 0.5, 0.8556], ["As", "1b", 0.5, 0.5, 0], ["As", "2g", 0, 0.5, 0.6322]]}}, "notes_on_the_results": {"notes": ["Through its 6 As, Ca shares faces with 2 Ca, edges with 2 Ca, 2 Mg and 9 Rh, and corners with 8 Ca (Ca–As–Ca 129 to 134°), 4 Mg and 10 Rh. Through its 4 As, Mg shares edges with 4 Ca, 4 Mg and 4 Rh, and corners with 8 Ca, 4 Mg (Mg–As–Mg 180°) and 8 Rh. Through their 4 As, Rh1 and Rh2 each share edges with 4 Ca and 4 Rh, and corners with 8 Ca and 8 Rh (Rh–As–Rh 111 to 125°). Through its 3 As, Rh3 shares edges with 5 Ca and 2 Mg, and corners with 2 Ca, 4 Mg and 10 Rh (Rh–As–Rh 106 to 125°).", "The formation energy is relative to fcc Ca, hcp Mg, fcc Rh and black As (not its usual form).", "No lower state came from starting with parallel or opposed spins."]}, "run_times": {"relaxation_and_ground_state": ["The learned potential PET-MAD, first guess at the structure, which DFT may not use (10 atoms): 13 s on 4 vCPUs (AMD EPYC).", "r²SCAN single point, 11 runs (10 atoms): from 6 s (196 k-points, light settings) to 20 s (196 k-points, spin-polarised, light settings) on 4 vCPUs (AMD EPYC), summing to 2.4 min.", "r²SCAN single point, 2 runs (20 atoms, spin-polarised, light settings): 14 s (98 k-points) and 19 s (108 k-points) on 16 vCPUs (AMD EPYC).", "r²SCAN relaxation (10 atoms, 256 k-points, 5 steps): 13 s on 16 vCPUs (AMD EPYC).", "r²SCAN single point with band energies (10 atoms, 256 k-points, bands at 126 k-points): 16 s on 16 vCPUs (AMD EPYC).", "Together these used 27 vCPU-minutes."]}}